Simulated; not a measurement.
{"formula": "CaRh3Si2", "space_group": "Imma", "property": "orbital make-up of the electronic states", "method": {"name": "r²SCAN, with Löwdin's projections of the states", "program": "our DFT code", "known_error": "In our tests on 61 crystals, our DFT code and VASP agreed within 0.05 eV on a centre and 1 point on a share nine times in ten, but another choice of orbitals often changes a share by 10 to 60% of itself, and typically moves a centre by 0.1 eV, or by 0.3 for an early metal's d and 0.7 for a metal's p."}, "notes": ["Our DFT code projects the states on free atoms' orbitals, made orthogonal by Löwdin's method, and our own script averages over energy, so counts and shares are approximate.", "A shell's centre is the mean energy of the middle 80% of its filled states, over all its element's atoms, and its marks are the means around their 10% and 90% points. Its count includes its share of the bonds, so a formally empty shell has one too.", "Energies are from the Fermi level, and states are counted down to −12 eV, or −17 for Si 3p. A shell may have gaps between its marks, so its centre is a mean and needn't be a level. Weight in a distant band can pull a mark far out, and the centre too.", "Densities of states are of both spins, and are converged to about 5%, except beside narrow peaks and in dips. Those at the Fermi level are averaged over about 0.1 eV, so beside a steep edge they take in its tail.", "The rest of the states lies in shells that aren't named, such as most elements' outer s, or in no orbital, as between the atoms. Most metals' empty p shells aren't projected on, so their neighbours' counts and shares take in part of that weight.", "The empty d shell of Ca is projected on for the shares, and not for the counts.", "The d shell of Ca is wide enough to take in part of the neighbours' states, so its weight at the Fermi level can be too high."], "caution": "The crystal's structure or ground state is in some doubt; see the notes after the results.", "structure": {"cell": {"a": 7.028, "b": 9.691, "c": 5.592}, "sites": [["Ca", "4e", 0, 0.25, 0.7188], ["Rh", "4c", 0.25, 0.25, 0.25], ["Rh", "8f", 0.2844, 0, 0], ["Si", "8h", 0, 0.0775, 0.198]], "relaxed_in": "r²SCAN", "starting_structure": "a calculated one, made by putting other elements into a structure from the Materials Project or the Crystallography Open Database and relaxing it with the learned potential PET-OMat"}, "values": {"filled_shells": {"Rh 4d": {"electrons_per_atom": 8.5, "centre_eV": -2.7, "lower_mark_eV": -5.2, "upper_mark_eV": -1.0}, "Si 3p": {"electrons_per_atom": 2.8, "centre_eV": -3.97, "lower_mark_eV": -6.5, "upper_mark_eV": -0.9}}, "states_at_the_fermi_level_per_eV_per_atom": 0.34, "mean_states_per_eV_per_atom_in_ranges_from_the_fermi_level": {"−1.5 to 0 eV": 0.86, "−0.3 to 0 eV": 0.38, "0 to 0.3 eV": 0.32, "0 to 1.5 eV": 0.29}, "shares_at_the_fermi_level_percent": {"Rh 4d": 55, "Si 3p": 25, "Ca 3d": 7, "the rest": 14}, "states_at_the_fermi_level_per_eV_per_atom_of_its_element": {"Ca 3d": 0.13, "Rh 4d": 0.37, "Si 3p": 0.26}}, "ground_state": {"method": "r²SCAN", "program": "our DFT code", "energy_above_hull_meV_per_atom": 0, "magnetic_order": "none"}, "notes_on_the_results": {"notes": ["Within 1.5 eV of the Fermi level the density of states, per eV and atom and averaged over about 0.1 eV, is highest (1.47) at −1.20 eV. Within 1.5 eV of the Fermi level it is lowest (0.091) at +0.70 eV.", "The remaining notes are on the crystal's structure and ground state.", "Learned potentials relaxed some other structures of this formula and put them higher, and DFT didn't calculate them, so one may still be lower."]}, "run_times": {"this_property": ["Our DFT code, r²SCAN single point with density of states, 2 runs (12 atoms, 8×8×8 k-mesh, 15×15×15 k-mesh for the density of states): 42 to 49 s each on 16 vCPUs (AMD EPYC).", "Of these, the runs added for the analysis of the shells (methods run: r²SCAN) used 11 vCPU-minutes.", "Of these, the runs added for the analysis of the Fermi level (methods run: r²SCAN) used 13 vCPU-minutes.", "A calculation may also rest on runs that weren't added for it."]}}